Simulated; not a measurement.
{"material": "amorphous Zn₆₄Ge₃₀In₆ oxide", "nominal_atomic_percent": {"Ge": 12.88, "In": 2.58, "O": 57.08, "Zn": 27.47}, "how_its_cells_were_made": "The learned potential PET-MAD-S 1.6 cooled 6 melts of about 99 atoms (starting temperature 2900 to 3500 K) at 63 to 78 K/ps, with its pressure corrected to DFT's, to 45% of their starting temperature, and then to 300 K in a few ps. VASP, in r²SCAN+rVV10 without spin, then relaxed each glass's atoms and volume at 0 K. Springs kept the hot anions from pairing. So fast a quench leaves more disorder than a real glass has, and the composition may really crystallise or unmix.", "cell": "Number 2 of 6. One cell's values scatter about the glass's.", "atoms_in_the_cell": {"Ge": 13, "In": 2, "O": 56, "Zn": 27}, "structure": {"method": "A learned potential's quench, last relaxed in r²SCAN+rVV10 by our DFT code.", "cubic_cell_side_angstrom": 10.615, "positions_angstrom": {"Ge": [[0.56, 7.99, 3.54], [0.84, 1.9, 7.16], [8.37, 5.45, 5.76], [4.02, 9.0, 7.17], [8.28, 0.24, 5.9], [3.75, 6.21, 3.41], [6.1, 7.27, 1.2], [1.78, 7.42, 8.74], [5.94, 3.82, 2.76], [5.01, 3.62, 8.34], [8.38, 1.0, 10.61], [1.89, 10.46, 1.3], [9.22, 6.99, 9.07]], "In": [[2.4, 7.08, 1.04], [5.13, 6.03, 5.82]], "O": [[0.5, 0.86, 1.11], [5.94, 8.85, 0.44], [6.9, 0.55, 9.8], [3.14, 5.74, 5.06], [7.26, 7.32, 2.5], [4.34, 2.01, 8.48], [7.6, 9.31, 5.36], [8.7, 1.12, 4.46], [2.01, 3.19, 7.36], [1.04, 0.88, 8.6], [5.03, 3.38, 1.32], [7.89, 7.9, 8.39], [9.19, 7.19, 0.23], [6.32, 2.54, 3.89], [4.73, 7.38, 7.35], [1.25, 0.82, 5.83], [2.28, 8.86, 7.64], [0.06, 8.06, 8.67], [9.57, 6.46, 6.54], [9.84, 2.5, 6.89], [3.89, 9.91, 5.71], [4.97, 9.81, 8.4], [5.03, 4.03, 6.62], [6.62, 3.48, 9.05], [1.92, 6.09, 7.62], [2.32, 7.73, 3.09], [4.05, 4.79, 9.24], [1.35, 6.16, 10.14], [2.61, 5.2, 2.29], [4.72, 7.59, 4.24], [3.31, 7.76, 9.78], [1.97, 3.21, 10.37], [6.27, 6.23, 10.4], [4.43, 6.88, 1.74], [0.85, 4.43, 5.04], [8.74, 4.59, 4.29], [0.38, 2.33, 3.44], [1.31, 8.88, 0.72], [2.5, 10.5, 2.96], [7.75, 4.17, 6.76], [7.33, 4.46, 1.87], [10.25, 9.35, 2.9], [7.09, 6.64, 5.52], [9.42, 5.24, 9.08], [10.26, 4.21, 1.6], [6.92, 1.19, 6.58], [9.51, 10.08, 6.95], [3.2, 0.29, 0.21], [3.53, 2.37, 4.59], [10.45, 6.56, 2.86], [9.14, 10.0, 10.26], [5.2, 5.07, 3.71], [5.61, 10.28, 3.56], [0.72, 8.04, 5.27], [9.23, 2.36, 9.94], [8.3, 1.05, 1.73]], "Zn": [[4.71, 0.94, 4.71], [7.23, 9.21, 9.63], [8.66, 5.68, 2.63], [9.99, 0.79, 2.87], [9.92, 3.04, 4.91], [9.91, 8.8, 1.04], [0.21, 2.69, 0.58], [4.82, 6.6, 9.15], [0.93, 6.12, 5.95], [8.5, 8.12, 6.51], [6.59, 4.3, 0.11], [4.32, 9.51, 10.23], [6.61, 2.99, 5.76], [5.9, 0.9, 8.2], [1.0, 9.62, 6.25], [7.05, 0.82, 3.13], [3.26, 3.87, 0.97], [2.03, 4.52, 8.84], [1.94, 1.47, 4.06], [6.53, 8.43, 4.0], [10.36, 10.09, 8.77], [10.27, 5.47, 0.28], [8.69, 3.49, 8.35], [2.73, 3.83, 5.56], [3.74, 9.23, 3.8], [2.7, 1.61, 9.44], [0.78, 4.53, 3.12]]}}, "density": {"method": "The volume that VASP's r²SCAN+rVV10 gave after the learned potential's quench.", "known_error": "It was 4% from the measured density (root mean square) in 45 oxide glasses and dense films.", "g_per_cm3": 5.32}, "thermal_conductivity": {"method": "Calculated by the harmonic theory of Allen and Feldman, in r²SCAN+rVV10 without spin, by our plane-wave PAW DFT code. That relaxed the cell's atoms again at its volume, to 0.003 eV/Å, and found its force constants by perturbation theory, at 500 eV and Γ. They were interpolated to 4×4×4 wavevectors, with the long-ranged forces of the Born charges. A mode's diffusivity sums its couplings to the others by the heat flux, and we gave that sum's delta function a Gaussian's standard deviation of 1 meV, which is four spacings of the lower half of the modes. The modes have Bose–Einstein statistics, and the structure is frozen at every temperature. Anharmonicity, the long free paths of sound waves, any electrons' heat and a film's interfaces are left out.", "known_error": "It usually reads low, and it failed its check on films. For about 55 bulk oxide glasses at room temperature, it gave a median 0.8 of the measured value, and 0.65 to 1.1 for eight in ten. About a quarter of those were measured as diffusivities, which we multiplied by our own heat capacities. For 19 oxide and nitride films the median was 0.8 too, but that range was 0.5 to 1.6, and it predicted the changes between one laboratory's films no better than assuming none. In–Zn and In–Ga–Zn oxides read 0.45 to 0.75, and no oxide of Hf or Zr could be checked. Other temperatures are nearly unchecked, and the cold values can be much lower still, as Si₃N₄'s was at 100 K.", "at_300_k_w_per_m_k": 0.717, "along_x_y_and_z_at_300_k_w_per_m_k": [0.648, 0.743, 0.758], "by_temperature_w_per_m_k": {"100 K": 0.433, "150 K": 0.552, "200 K": 0.629, "250 K": 0.681, "300 K": 0.717, "400 K": 0.761, "500 K": 0.785, "600 K": 0.8}}, "dielectric_response": {"method": "Perturbation theory in r²SCAN+rVV10 by our DFT code, on a shifted 2×2×2 mesh, with the ions' part from the harmonic modes at Γ. One soft mode can dominate that part in a cell.", "known_error": "These weren't themselves checked against measurements. In 356 oxide cells both constants were a median 2% above those of a method in VASP, whose static constant erred by about 25% against measured oxides. That one was 1.6 to 1.8 times too high for five of nine films with much La or Zr, and only 0.4 to 0.6 of the four highest measured constants, those of Nb₂O₅, SrTa₂O₆, LaLuO₃ and a bismuth borate.", "electronic_dielectric_constant": 3.75, "static_dielectric_constant": 12.9, "mean_born_charges_e": {"Ge": 3.3, "In": 3.21, "O": -1.93, "Zn": 2.17}}, "run_times": ["r²SCAN+rVV10 relaxation, perturbation theory with a field and Allen–Feldman sums in our DFT code (98 atoms): 633 s on 16 vCPUs (AMD EPYC)."]}